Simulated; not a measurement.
{"material": "amorphous Si₃₉Ge₂₈S₃₃", "family": "selector and phase-change alloys", "design": {"base": "Si", "second": "Ge", "second_percent": 28, "third": "S", "third_percent": 33, "fourth": null, "fourth_percent": 0}, "nominal_atomic_percent": {"Ge": 28.0, "S": 33.0, "Si": 39.0}, "method": "One cell of this glass, which learned potentials quenched from the melt and DFT then relaxed. One cell's values scatter about the glass's. The melts were cooled under a load, which was chosen to bring six trial glasses near their measured densities. So fast a quench leaves more disorder than a real glass has, and the composition may really crystallise or unmix. VASP then calculated the cells in r²SCAN+rVV10 at one k-point, without spin. A cell counts as relaxed if no force is over 0.15 eV/Å. A learned potential proposes how the ions follow a strain or a field, and directions in which it slides are pinned. That can leave one cell's modulus a fifth too high. The moduli are Voigt's averages, an upper bound. Neighbours are counted within 0.4 Å of the sum of their covalent radii but not across four-membered rings, and their means are over the atoms. The mean bond length averages each kind of bond's median. The formation energy is from the elements' crystals and molecules, whose runs had their own cutoff and k-meshes, with no correction. The electrons' responses are plain r²SCAN's. The spectrum is of independent electrons on a finer mesh, with the empty bands raised by HSE06's shift. Tauc's line is fitted where α is 100,000 to 400,000 per cm. The index is at 1550 nm, from that spectrum alone. The index leaves out the defects' absorption, below the Tauc gap or under 0.25 eV in r²SCAN. A nearly gapless cell's index can be a fifth from the others'.", "check_against_measurements": {"summary": "Against measurements on chalcogenide films and glasses, this method's mean error, and its root-mean-square error in a change, were: density 3% low and 4% (32 cases, and 1 with no value); Young's modulus 14% low and 20% (32 cases); index 7% high and 11% (18 cases); dielectric constant κ 4% high and 24% (8 cases, and 2 with no value); Tauc gap 22% low and 29% (27 cases). Over amorphous materials of all sorts, they were 1% high and 2% for 50 bond lengths, and 1% high and 13% for 53 coordination numbers. Between like materials the Tauc gap did no better than predicting no change. There were too few cases to judge dielectric constant κ. No formation energy or thermal conductivity was compared.", "properties": {"density": {"bar": "met", "least_change_taken_as_resolved": "10%"}, "Young's modulus": {"bar": "missed, with an error in a change of 20%, against a bar of 13% and 44% for predicting no change", "least_change_taken_as_resolved": "22%"}, "refractive index": {"bar": "missed, with an error in a change of 11%, against a bar of 3.5% and 22% for predicting no change", "least_change_taken_as_resolved": "13%"}, "mean bond length": {"bar": "missed, with an error in a change of 2.7% among films, against a bar of 2% and 22% for predicting no change", "least_change_taken_as_resolved": "4%"}, "mean coordination number": {"bar": "missed, with an error in a change of 13% (15% among films), against a bar of 10% and 69% for predicting no change", "least_change_taken_as_resolved": "17%"}}, "failed": {"Tauc gap, between like materials": "an error in a change of 29%, against a bar of 9% and 24% for predicting no change"}}, "atoms_in_the_cell": {"Ge": 28, "S": 33, "Si": 39}, "density_g_per_cm3": 3.188, "youngs_modulus_gpa": 69.287, "mean_coordination": 3.32, "mean_bond_length_angstrom": 2.329, "formation_energy_ev_per_atom": -0.151, "bulk_modulus_gpa": 43.877, "shear_modulus_gpa": 28.01, "failures": [], "structure_from_the_learned_potential": {"cubic_cell_side_angstrom": 12.999, "positions_angstrom": {"Ge": [[0.311, 8.43, 0.794], [11.975, 6.229, 6.802], [12.704, 12.591, 11.37], [8.643, 12.566, 4.755], [6.963, 11.706, 8.358], [12.629, 0.541, 2.06], [11.817, 4.078, 9.938], [2.199, 10.264, 11.602], [1.108, 11.559, 1.771], [2.811, 6.457, 4.534], [5.874, 11.333, 10.588], [4.499, 2.379, 12.386], [7.235, 12.42, 12.195], [7.068, 3.041, 7.371], [6.093, 0.659, 7.222], [3.948, 11.8, 12.065], [0.512, 9.531, 3.073], [4.416, 5.725, 1.182], [10.055, 1.605, 4.97], [3.918, 0.862, 8.516], [6.23, 0.204, 4.784], [2.713, 4.894, 2.67], [0.577, 4.441, 1.475], [1.314, 5.534, 6.397], [11.306, 10.292, 4.446], [1.142, 3.448, 10.275], [4.003, 8.199, 1.536], [5.174, 11.758, 3.005]], "S": [[5.764, 8.14, 8.855], [10.059, 1.139, 8.738], [7.255, 7.98, 2.683], [2.633, 12.973, 5.407], [1.742, 4.958, 11.981], [6.468, 4.912, 1.763], [6.792, 1.342, 1.684], [2.405, 6.357, 8.186], [0.173, 9.421, 7.095], [3.663, 3.141, 7.566], [8.142, 5.202, 11.916], [2.494, 8.216, 12.757], [4.662, 5.259, 10.214], [2.522, 9.875, 9.418], [9.109, 5.101, 4.347], [12.707, 7.752, 10.257], [12.27, 11.679, 9.354], [9.918, 9.87, 11.916], [11.398, 7.318, 4.923], [0.526, 1.651, 7.831], [10.589, 10.567, 2.221], [8.935, 5.664, 8.552], [12.374, 12.171, 5.413], [7.466, 8.745, 5.892], [4.263, 10.202, 6.51], [9.913, 9.124, 8.408], [5.265, 2.633, 4.391], [5.035, 6.328, 5.148], [6.469, 7.913, 12.307], [6.81, 2.535, 9.649], [12.472, 4.258, 3.597], [9.897, 2.893, 1.515], [10.487, 6.564, 1.658]], "Si": [[2.675, 8.66, 3.556], [6.801, 1.77, 12.565], [6.25, 9.096, 1.12], [10.645, 0.505, 12.018], [10.974, 5.739, 3.576], [4.463, 9.862, 4.39], [6.006, 8.136, 4.444], [12.241, 6.257, 0.456], [9.042, 12.031, 2.425], [3.246, 1.624, 1.27], [9.5, 2.54, 7.109], [3.413, 12.313, 1.435], [1.928, 12.975, 7.439], [8.134, 3.173, 11.179], [1.002, 10.959, 8.379], [3.877, 4.644, 12.1], [0.968, 2.089, 0.811], [6.178, 9.639, 7.349], [10.259, 2.327, 10.609], [6.991, 11.337, 1.374], [1.252, 1.409, 11.53], [12.376, 1.018, 4.37], [6.703, 9.127, 10.526], [6.721, 3.124, 2.841], [11.896, 8.16, 8.306], [10.345, 0.748, 1.337], [3.431, 0.857, 10.94], [1.654, 3.09, 6.644], [9.305, 11.823, 11.177], [0.187, 10.68, 12.728], [9.317, 6.377, 10.558], [2.985, 4.567, 9.103], [9.365, 11.868, 8.788], [3.309, 2.686, 3.297], [1.666, 1.789, 4.742], [8.999, 8.709, 10.346], [10.639, 4.511, 7.861], [11.556, 6.121, 11.148], [8.981, 3.139, 3.486]]}}, "structure_relaxed_by_dft": {"cubic_cell_side_angstrom": 12.968, "positions_angstrom": {"Ge": [[0.274, 8.445, 0.837], [11.965, 6.197, 6.805], [12.659, 12.575, 11.333], [8.679, 12.436, 4.799], [6.916, 11.693, 8.369], [12.567, 0.544, 2.031], [11.804, 4.063, 9.926], [2.161, 10.265, 11.562], [1.09, 11.547, 1.801], [2.783, 6.441, 4.514], [5.807, 11.274, 10.577], [4.505, 2.395, 12.355], [7.206, 12.39, 12.146], [7.022, 3.109, 7.384], [6.072, 0.683, 7.206], [3.932, 11.762, 12.089], [0.477, 9.528, 3.124], [4.406, 5.735, 1.191], [10.028, 1.583, 4.955], [3.901, 0.777, 8.476], [6.282, 0.149, 4.798], [2.672, 4.884, 2.645], [0.552, 4.422, 1.448], [1.319, 5.485, 6.389], [11.215, 10.291, 4.423], [1.171, 3.488, 10.261], [3.999, 8.2, 1.523], [5.189, 11.698, 3.017]], "S": [[5.69, 8.128, 8.867], [10.057, 1.171, 8.704], [7.294, 8.003, 2.724], [2.684, 12.943, 5.318], [1.736, 4.99, 11.965], [6.468, 4.9, 1.732], [6.739, 1.325, 1.701], [2.442, 6.355, 8.161], [0.23, 9.345, 7.074], [3.676, 3.116, 7.575], [8.138, 5.192, 11.939], [2.471, 8.218, 12.733], [4.68, 5.29, 10.215], [2.585, 9.906, 9.39], [9.071, 5.071, 4.369], [12.751, 7.716, 10.239], [12.246, 11.593, 9.335], [9.914, 9.879, 11.84], [11.42, 7.302, 4.908], [0.515, 1.618, 7.756], [10.604, 10.606, 2.132], [8.863, 5.583, 8.582], [12.352, 12.152, 5.418], [7.428, 8.795, 5.901], [4.177, 10.117, 6.487], [9.922, 8.988, 8.359], [5.223, 2.697, 4.406], [5.017, 6.276, 5.093], [6.452, 7.862, 12.288], [6.741, 2.576, 9.678], [12.449, 4.244, 3.606], [9.852, 2.935, 1.454], [10.42, 6.477, 1.659]], "Si": [[2.648, 8.638, 3.519], [6.804, 1.758, 12.55], [6.269, 9.066, 1.124], [10.579, 0.506, 11.943], [10.938, 5.716, 3.594], [4.443, 9.815, 4.374], [5.997, 8.108, 4.45], [12.201, 6.248, 0.479], [9.027, 12.03, 2.405], [3.259, 1.612, 1.276], [9.442, 2.559, 7.088], [3.413, 12.273, 1.474], [1.909, 12.902, 7.345], [8.106, 3.183, 11.168], [1.013, 10.908, 8.358], [3.866, 4.675, 12.083], [0.97, 2.074, 0.798], [6.101, 9.634, 7.368], [10.202, 2.345, 10.578], [6.988, 11.307, 1.35], [1.259, 1.418, 11.476], [12.364, 1.023, 4.355], [6.701, 9.082, 10.514], [6.672, 3.123, 2.845], [11.921, 8.112, 8.308], [10.264, 0.78, 1.291], [3.437, 0.843, 10.909], [1.695, 3.059, 6.628], [9.243, 11.816, 11.051], [0.185, 10.677, 12.714], [9.3, 6.338, 10.56], [3.02, 4.58, 9.087], [9.343, 11.867, 8.651], [3.326, 2.69, 3.281], [1.679, 1.79, 4.706], [9.0, 8.67, 10.313], [10.604, 4.496, 7.863], [11.548, 6.118, 11.133], [8.967, 3.122, 3.455]]}}, "run_times": ["melt and quench on a learned NEP in LAMMPS, and an anneal on PET-MAD-S 1.6, 6 runs (100 atoms): 884 to 1,025 s each on 4 vCPUs (Intel Xeon).", "r²SCAN+rVV10 relaxation in VASP, 6 runs (100 atoms): 237 to 797 s each on 16 vCPUs (AMD EPYC, Intel Xeon).", "r²SCAN response to a field in VASP, 4 runs (100 atoms): 1,117 to 2,822 s each on 16 vCPUs (AMD EPYC, Intel Xeon).", "r²SCAN+rVV10 force constants in VASP, 4 runs (100 atoms): 296 to 639 s each on 16 vCPUs (AMD EPYC, Intel Xeon).", "r²SCAN+rVV10 elastic constants in VASP, 6 runs (100 atoms): 574 to 985 s each on 16 vCPUs (AMD EPYC, Intel Xeon).", "HSE06 levels in VASP, 4 runs (100 atoms): 82 to 243 s each on 16 vCPUs (AMD EPYC, Intel Xeon).", "r²SCAN optical spectrum in VASP, 4 runs (100 atoms): 415 to 759 s each on 16 vCPUs (AMD EPYC, Intel Xeon)."]}